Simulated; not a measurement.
{"formula": "GaMoO3", "space_group": "C2/c", "property": "magnetic ground state among collinear orders", "method": {"name": "r²SCAN+U (U = 2.7 eV on Mo)", "program": "dft", "known_error": "On oxides and halides with a U in our tests, it told rightly whether a magnet has a net moment or is an antiferromagnet in 158 of 184, missed measured ordered moments by 0.3 μB on average, and gave an order to 10 of 11 that really have none. Its competing phases and elements may have used one too. Put on one zero, their energies agreed within 0.13 meV per atom in nine of ten, but about one magnetic run in fifty ended in another state."}, "notes": ["The moments are spins alone, and a site's is that within a sphere whose radius is about 0.4 of its atom's shortest bond. That holds only a third to three quarters of a 4d or 5d ion's spin.", "A label such as Mo1 counts that element's sites, in the structure's order.", "The gap in r²SCAN+U may be too narrow, but a U on Mo or W can also open a gap in a crystal that is really a metal."], "caution": "Some of these results are doubtful; see the notes after them.", "structure": {"cell": {"a": 10.967, "b": 9.061, "c": 5.73, "beta": 114.02}, "sites": [["Ga", "8f", 0.2029, 0.0814, 0.1859], ["Mo", "4e", 0, 0.4068, 0.25], ["Mo", "4e", 0, 0.7631, 0.25], ["O", "8f", 0.1081, 0.2515, 0.1519], ["O", "8f", 0.1114, 0.4129, 0.6647], ["O", "8f", 0.1476, 0.0665, 0.8333]], "relaxed_in": "r²SCAN+U (U = 2.7 eV on Mo)", "starting_structure": "a calculated one from the Alexandria database"}, "values": {"magnetic_order": "antiferromagnetic", "kind_of_order_is_decided_in_this_method": true, "net_moment_μB_per_formula_unit": 0.0, "site_moments_μB": {"Mo1": [1.68, -1.68], "Mo2": [1.76, -1.76], "O1": [0.06, -0.06, 0.0]}, "list_of_orders": [{"order": "spins opposed in all of the Mo1–Mo2 pairs at 3.24 Å, all of the Mo2–Mo2 pairs at 5.04 Å and none of the Mo1–Mo2 pairs at 5.64 Å", "energy_meV_per_magnetic_atom": -0.5}, {"order": "spins opposed in all of the Mo1–Mo2 pairs at 3.24 Å, none of the Mo2–Mo2 pairs at 5.04 Å and all of the Mo1–Mo2 pairs at 5.64 Å", "energy_meV_per_magnetic_atom": 0}, {"order": "spins opposed in all of the Mo1–Mo2 pairs at 3.24 Å, half of the Mo2–Mo2 pairs at 5.04 Å and half of the Mo1–Mo2 pairs at 5.64 Å", "energy_meV_per_magnetic_atom": 0.3}, {"order": "the ground state's order (spins opposed in 2/3 of the Mo1–Mo2 pairs at 3.24 Å, half of the Mo2–Mo2 pairs at 5.04 Å and none of the Mo1–Mo2 pairs at 5.64 Å)", "energy_meV_per_magnetic_atom": 4.9}]}, "ground_state": {"method": "r²SCAN+U", "program": "dft", "energy_above_hull_meV_per_atom": 92}, "notes_on_the_results": {"notes": ["By their coarse meshes of k-points, the list's energies can be several meV off.", "The crystal lies 92 meV per atom above another structure of this formula, one from our own calculations in space group C2/m.", "Spins are opposed in all of the Mo1–Mo2 pairs at 3.23 Å and in half at 3.25 Å.", "This is the lowest state found from 23 collinear starts. The list's distances and energies, per Mo, are from rougher runs with fewer k-points, on the structure relaxed from parallel spins. With the two compared states relaxed and with the full k-points, this state lies 1.9 meV per Mo below the state that parallel spins led to. The order that is lowest in the list ends 1.4 meV per Mo above this one. Some spins of a parallel start turned over by themselves, so there is no relaxed parallel state to compare with. The list leaves out further states, from +6.0 up.", "In its magnetic order, a distortion strains the crystal by up to 0.8% and shifts atoms by up to 0.03 Å, which is averaged out in the structure that is given.", "A run that starts from free atoms' orbitals, with high parallel spins, ends instead in a metal with moments of 0.1 μB. Before DFT's relaxation, which may have begun from a structure that a learned potential had relaxed, that lies 94 meV per atom above the lowest state that a search of the orbitals finds.", "A U works against bonds between atoms of Mo or W, and favours moments in their place: in our tests with r²SCAN, it removed the pairs of MoO₂'s measured structure, and took the real La₂Mo₂O₇ from 9 to 67 meV per atom above the hull. Here such atoms have moments and lie near enough to bond, so those moments, the structure and any gap may be false, and the crystal may seem more stable than it is."]}}